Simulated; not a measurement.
{"formula": "C10H10CoN4O4", "space_group": "P2_1/c", "property": "magnetic ground state among collinear orders", "method": {"name": "r²SCAN+rVV10", "program": "dft", "known_error": "On insulators without a U in our tests, it told rightly whether a magnet has a net moment or is an antiferromagnet in 124 of 135, missed measured ordered moments by 0.4 μB on average, and gave an order to 9 of 22 that really have none. Its competing phases and elements may have used one too. Put on one zero, their energies agreed within 0.13 meV per atom in nine of ten, but about one magnetic run in fifty ended in another state."}, "notes": ["The moments are spins alone, and a site's is that within a sphere whose radius is about 0.4 of its atom's shortest bond.", "A label such as O2 counts that element's sites, in the structure's order.", "Without a U, the gap in r²SCAN+rVV10 of a compound with moments on an open d shell can be several times too narrow."], "caution": "Some of these results are doubtful; see the notes after them.", "structure": {"cell": {"a": 8.166, "b": 4.998, "c": 14.157, "beta": 122.14}, "sites": [["Co", "2a", 0, 0, 0], ["C", "4e", 0.0749, 0.0131, 0.6481], ["C", "4e", 0.2067, 0.1508, 0.7606], ["C", "4e", 0.388, 0.2331, 0.556], ["C", "4e", 0.4183, 0.7144, 0.3901], ["C", "4e", 0.4369, 0.6, 0.6476], ["O", "4e", 0.046, 0.6641, 0.9289], ["O", "4e", 0.0868, 0.7359, 0.1421], ["N", "4e", 0.2984, 0.0687, 0.0799], ["N", "4e", 0.3899, 0.0188, 0.8324], ["H", "4e", 0.1269, 0.1562, 0.803], ["H", "4e", 0.2328, 0.1442, 0.246], ["H", "4e", 0.2995, 0.688, 0.8885], ["H", "4e", 0.3051, 0.0672, 0.504], ["H", "4e", 0.4179, 0.7801, 0.6824]], "relaxed_in": "r²SCAN+rVV10", "starting_structure": "a measured one from the Crystallography Open Database"}, "values": {"magnetic_order": "ferromagnetic", "kind_of_order_is_decided_in_this_method": false, "net_moment_μB_per_formula_unit": 3.0, "magnetisation_T": 0.14, "site_moments_μB": {"Co": 2.59, "O2": 0.03}, "list_of_orders": [{"order": "spins opposed in none of the Co–Co pairs at 5.00 Å, none at 7.51 Å and all at 7.84 Å", "energy_meV_per_magnetic_atom": 0.0}, {"order": "spins opposed in none of the Co–Co pairs at 5.00 Å, half at 7.51 Å and half at 7.84 Å", "energy_meV_per_magnetic_atom": 0.0}, {"order": "spins opposed in none of the Co–Co pairs at 5.00 Å, all at 7.51 Å and none at 7.84 Å", "energy_meV_per_magnetic_atom": 0.0}, {"order": "spins opposed in none of the Co–Co pairs at 5.00 Å, all at 7.51 Å and all at 7.84 Å", "energy_meV_per_magnetic_atom": 0.0}, {"order": "parallel spins", "energy_meV_per_magnetic_atom": 0}, {"order": "spins opposed in all of the Co–Co pairs at 5.00 Å, half at 7.51 Å and half at 7.84 Å", "energy_meV_per_magnetic_atom": 0.5}]}, "ground_state": {"method": "r²SCAN+rVV10", "program": "dft", "energy_above_hull_meV_per_atom": 186}, "notes_on_the_results": {"notes": ["By their coarse meshes of k-points, the list's energies can be several meV off.", "The lowest orders that were compared lie within 1 meV per magnetic atom of each other, so in this method the crystal would order only below about 10 K, if at all, unless other pairs of spins couple more strongly.", "Its volume ends 5% smaller than in the measured structure from which it began. The calculation leaves out thermal and zero-point expansion.", "The magnetic order is undecided, since the lowest states are too close to rank with confidence. One of them has opposed spins and no net moment, and the values are for another.", "This is the lowest state found from seven collinear starts. The list's distances and energies, per Co, are from rougher runs with fewer k-points, on the structure relaxed from parallel spins. In the rougher runs, an opposed order at +0.5 meV per Co has a gap in r²SCAN+rVV10 that is 0.12 eV wider than parallel spins'. The list leaves out the state without moments, which lies at +1602."]}}